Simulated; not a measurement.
{"title": "A matched pair for the selective deposition of HfO₂: HfCp₂Me₂, with hexyne as the inhibitor, on Cu(111) and on HfO₂", "precursor": "HfCp₂Me₂ [bis(cyclopentadienyl)dimethylhafnium]", "inhibitor": "hexyne [3-hexyne]", "co-reactant": "H₂O [water]", "series": ["Selective deposition: each precursor, after hexyne [3-hexyne], on two surfaces. The first is bare Cu(111), and the second is amorphous HfO₂ with 6.7 OH per nm²", "Selective deposition: HfCp₂Me₂ [bis(cyclopentadienyl)dimethylhafnium], after each inhibitor, on two surfaces. The first is bare Cu(111), and the second is amorphous HfO₂ with 6.7 OH per nm²"], "method": "Plane-wave PAW DFT, on periodic slabs. Learned potentials quenched any glass and proposed the poses and paths, and r²SCAN+rVV10 refined the lowest, so it gives the structures, bond lengths and charges. The other functionals' energies are single points on those structures, with hybrids only where the slab has a gap. A lower pose or path may exist, and only a few sorts of first reaction were searched. On a layer those were up to three sorts at what is left of the surface, and one attack on the inhibitor.", "known_errors": "Such calculations failed our test of whether they predict a measured selectivity. A kinetic rule, which we fixed beforehand, turned their energies into a call of growth on one surface, on the other, or with no selectivity. It was right for 22 of 50 published cases (44%), where always saying “no selectivity” is right for 25. Of the 25 selective cases it got 6 and had 3 backwards, and it called 9 of the other 25 selective. Where all the functionals agreed it was right for 19 of 38. On 24 further cases it got 11, as does that same guess. This tests the slabs, the energies and that rule together, and says nothing of any one energy's accuracy. The simpler comparisons of rates that are given here weren't tested themselves, and neither they nor the methods' agreement should be read as a forecast of whether or where a film grows. Each surface is one small, ideal patch, which is taken to stay as it is. A rate is that of the most reactive site that was found, however scarce, so a face with few such sites can seem as reactive as one with many. Steps, grain boundaries, dirt, later reactions, the precursor's decomposition in the gas and the growth of nuclei are left out, so a ratio of first steps' rates isn't a film's selectivity. This method's transition states missed our check against measurements: r²SCAN+rVV10 put 18 of 19, mostly of small molecules on silicon and metals, lower against the gas than experiments do, and was off by 0.38 eV on average (76% of their mean size, or 3.7 decades in a rate at 250 °C), and rev-vdW-DF2 by 0.30 eV (59%). A second check judged r²SCAN+rVV10's mean errors by pass marks that we fixed beforehand. Its measurements are mostly of small molecules, and its desorptions mostly of weakly bound ones, near 200 K. The 55 free-energy barriers to desorption from metals were 22% off, mostly too high, which passes, but is no better than guessing one value for all (rev-vdW-DF2 was 30% off, mostly too low, and misses). Without Au and Ag r²SCAN+rVV10's error is 32%, which would miss. The 31 on bare oxides and graphite were 18% off, which passes (rev-vdW-DF2 was 29% off, and misses). The 20 prefactors of desorption were 1.5 decades off, mostly too high, which only just passes, but is no better than guessing one value for all. The 16 free-energy barriers to a first reaction on metals were 26% off, mostly too low, which misses (rev-vdW-DF2 was 26% off, mostly too low, and misses). The 14 free-energy barriers to a layer's decomposition on metals were 51% off, mostly too high, which misses, and is no better than guessing one value for all (rev-vdW-DF2 was 50% off, and misses). The worst was four times too high, in a perfect layer that left its fragments no free site, and 3 more layers gave no value. The 10 chances that a precursor reacts at a collision were 4.2 decades off, too high in 8, which misses, and is no better than guessing one value for all (rev-vdW-DF2 was 4.0 decades off, too high in 8, and misses). About half of those references are our estimates from the dose that saturates a face, whereas the calculation is for its best site. The 12 chances that H₂ or CH₄ reacts at a collision with a metal were 1.6 decades off, too high in 12, which passes (rev-vdW-DF2 was 1.0 decades off, too high in 10, and passes). The 43 full layers' densities were 27% off, which misses. On metals the outcome was right for 42 of 43 molecules that react on heating, and 18 of 27 that leave whole, which misses. Another 5 of its slowest cases hadn't ended. No rate was checked for a precursor of Mo, Ru or Hf, on a native oxide, or for any precursor on a layer.", "definitions": "Energies are electronic ones, in eV, with no zero-point term. A binding energy, a top and a reaction energy count from the surface and the molecule apart, and are negative where they lie lower. A reaction's top is its highest saddle, or what stands in for one, and its products may lie higher still. Its barrier is that top above the whole molecule's bound state, as it's given. No barrier was searched between that state and the gas or a path's start, so the desorption barrier is taken as the binding's size. A reaction's values are those of the site where its path was followed, and its product may lie lower at another. A table of the fastest reaction's rates takes each method's own fastest at each temperature. But on a layer each reaction's way in from the gas was followed too, and gives the top where it's the harder step. A layer's loss counts from the intact layer, with any co-reactant apart. It's that of one of the better-held molecules, so a weaker one may go sooner, and the last ones later. A method that has no value for it is given r²SCAN+rVV10's in the fates. Those and the uptakes are a freshly dosed layer's, before any co-reactant. A star marks what is bound to the surface, and ·H a molecule or ligand that has taken up a hydrogen.", "rates": {"about": "Rates are by transition-state theory, from each named method's energies on r²SCAN+rVV10's structures, with a value for each temperature. The spread is the range of the methods' logarithms. rev-vdW-DF2 and optB88-vdW are close kin, so their agreement shows little. Gases are ideal, with their translation, rigid rotation, symmetry number and spin. Calculated vibrations are r²SCAN+rVV10's harmonic ones, of the whole molecule and of the surface's light atoms that it engages. A small imaginary one counts as real, and any under 50 cm⁻¹ is raised to that. Estimated vibrations come from a rule of ours, which turns a gas's rigid motions into soft vibrations and is fitted to calculated ones, so their prefactors are only typical ones. On 919 calculated states, most of them outside that fit, it misses the free energy's thermal part by 12% on average (about 13-fold in a rate at 280 °C), and by far more with bulky ligands, so it's shifted to match a like calculated state where there is one. For a bulky precursor that is bonded or reacting on an insulator's layer, that shift instead comes from fits of ours to how tightly its structure is held, made on about 4,000 calculated states. With each face left out in turn, they miss those states' thermal part by 5% on average (about threefold in a rate at 250 °C). They're less sure in the most crowded states, and at a top that is no saddle. On a conductor's layer the same fits are used, and are less sure, since they were made on insulators. They're corrected there by half of their mean miss on the clean face, for that precursor or else for others. Every site is taken to cover 0.2 nm², to match the calculated one, to ignore its neighbours and to trap each molecule that strikes it while it's empty. Desorption follows from that by detailed balance. “At once” marks a constant over kT/h, about 10¹³ s⁻¹, where this theory fails and no spread is given. A reaction's rate is how fast an unreacted site is converted for good, if that were its only reaction. A product can fall back until its by-product leaves, or until a further step uses it up, which is assumed to take a second. Only the time that a site spends unreacted is counted, so a rate can exceed that step's. A layer's group that leaves as a molecule counts as lost only once it's in the gas. An H atom that splits off an arriving molecule on a metal is assumed not to return. The rate includes the wait for a molecule, so it can't exceed the collisions, and methods that all reach that limit may still differ on the barrier. Tunnelling, other conformers and a weakly bound molecule's free gliding are left out, so the spread isn't the whole error. These are single steps on an ideal face, and not rates of growth.", "celsius": [150, 250, 350], "pressures_Pa": {"precursor": 10, "inhibitor": 100, "co-reactant": 100}}, "surfaces": {"Cu(111)": {"is": "bare Cu(111)", "work_function_eV": {"r²SCAN+rVV10": 4.93}}, "HfO₂": {"is": "amorphous HfO₂ with 6.7 OH per nm²", "note": "This is one patch of 1.2 nm² of one glass, whose sites differ from each other and from other patches'.", "slab's_band_edges_from_the_vacuum_eV": {"r²SCAN+rVV10": {"highest_filled": -5.69, "lowest_empty": -1.4}, "HSE06-D3(BJ)": {"highest_filled": -6.39, "lowest_empty": -1.07}}}}, "precursor_on_the_clean_surfaces": {"Cu(111)": {"cell": "0.88 nm², 64 atoms before the gas, 4×4 k-points and 510 eV", "whole_molecule": {"shortest_distances_Å": {"its H to the face's Cu": 1.99}, "bader_charge_of_the_bound_molecule_e": 0.03, "binding_energy_eV": {"r²SCAN+rVV10": -0.93, "rev-vdW-DF2": -0.69, "optB88-vdW": -0.87, "spread": "0.24 eV (26%)"}, "vibrations": "calculated", "desorption": {"log10_prefactor_per_second_at_250_C": 17.3, "log10_rate_constant_per_second": {"r²SCAN+rVV10": [7.1, 9.0, 10.4], "rev-vdW-DF2": [9.9, 11.3, 12.3], "optB88-vdW": [7.8, 9.7, 10.9], "spread": [2.8, 2.3, 1.9]}}}, "fastest_reaction_by_r²SCAN+rVV10_at_250_C": {"equation": "HfCp₂Me₂ → C₁₂H₁₅Hf* + H*, by C–H scission", "doubts": ["Some of these results are doubtful; see the notes after them."], "sort": "scission of one of its C–H bonds", "lengths_at_its_top_Å": {"C–H, parting": 1.7}, "bader_charge_of_the_gas's_atoms_at_its_end_e": -0.74, "reaction_energy_eV": {"r²SCAN+rVV10": -0.82, "rev-vdW-DF2": -0.26, "optB88-vdW": -0.34, "spread": "0.56 eV (68%)"}, "vibrations": "calculated", "log10_prefactor_per_second_at_250_C": 12.9, "notes_on_the_results": {"doubts": ["By r²SCAN+rVV10 at 250 °C its H could return within a second, so its rate holds only if that H is carried off.", "Its reaction energy is that of a lower form of the product, to which no way was calculated."]}}, "other_reactions": [{"equation": "HfCp₂Me₂ → HfC₁₁H₁₃* + CH₃*", "doubts": ["Some of these results are doubtful; see the notes after them."], "r²SCAN+rVV10": {"reaction_energy_eV": -0.92}, "notes_on_the_results": {"doubts": ["Its top is a constrained structure, and no saddle.", "At 250 °C its product mostly falls back.", "On its path the molecule comes near its periodic image, so the values include that contact."]}}, {"equation": "HfCp₂Me₂ → Hf(C₅H₅)₂Me* + Me*", "doubts": ["Its top is the highest structure on the lowest way through all that DFT's search calculated, and may be no true saddle.", "Some of these results are doubtful; see the notes after them."], "r²SCAN+rVV10": {"reaction_energy_eV": -0.95}, "notes_on_the_results": {"doubts": ["At 250 °C its product mostly falls back.", "Its top has no imaginary vibration among the atoms that were moved, so it's very flat, or needs more of the face to move."]}}, {"equation": "HfCp₂Me₂ → Hf(C₅H₅)Me₂* + C₅H₅*", "doubts": ["Some of these results are doubtful; see the notes after them."], "r²SCAN+rVV10": {"reaction_energy_eV": -0.96}, "notes_on_the_results": {"doubts": ["At 250 °C its product mostly falls back.", "On its path the molecule comes near its periodic image, so the values include that contact."]}}]}}, "inhibitor_on_the_clean_surfaces": {"Cu(111)": {"cell": "0.88 nm², 64 atoms before the gas, 4×4 k-points and 510 eV", "whole_molecule": {"shortest_distances_Å": {"its C to the face's Cu": 2.06}, "its_most_stretched_bond": "C–C, by 14%", "bader_charge_of_the_bound_molecule_e": -0.64, "binding_energy_eV": {"r²SCAN+rVV10": -1.9, "rev-vdW-DF2": -1.41, "optB88-vdW": -1.36, "spread": "0.54 eV (28%)"}, "vibrations": "calculated", "desorption": {"log10_prefactor_per_second_at_250_C": 18.7, "log10_rate_constant_per_second": {"r²SCAN+rVV10": [-3.5, 0.7, 3.6], "rev-vdW-DF2": [2.3, 5.4, 7.5], "optB88-vdW": [3.0, 6.0, 8.0], "spread": [6.5, 5.3, 4.4]}}}, "fastest_reaction_by_r²SCAN+rVV10_at_250_C": {"equation": "hexyne → C₆H₉* + H*, by C–H scission", "doubts": ["Some of these results are doubtful; see the notes after them."], "sort": "scission of one of its C–H bonds", "lengths_at_its_top_Å": {"C–H, parting": 1.68}, "bader_charge_of_the_gas's_atoms_at_its_end_e": -0.85, "reaction_energy_eV": {"r²SCAN+rVV10": -1.31, "rev-vdW-DF2": -0.74, "optB88-vdW": -0.63, "spread": "0.68 eV (52%)"}, "vibrations": "calculated", "log10_prefactor_per_second_at_250_C": 13.7, "notes_on_the_results": {"doubts": ["By r²SCAN+rVV10 at 250 °C its H could return within a second, so its rate holds only if that H is carried off.", "Its reaction energy is that of a lower form of the product, to which no way was calculated."]}}}, "HfO₂": {"cell": "1.19 nm², 105 atoms before the gas, 1×1 k-points and 540 eV", "whole_molecule": {"shortest_distances_Å": {"its C to the face's Hf": 2.91}, "bader_charge_of_the_bound_molecule_e": 0.02, "binding_energy_eV": {"r²SCAN+rVV10": -0.95, "rev-vdW-DF2": -0.77, "optB88-vdW": -1.01, "HSE06-D3(BJ)": -1.05, "ωB97M-V": -1.04, "spread": "0.28 eV (29%)"}, "vibrations": "calculated", "desorption": {"log10_prefactor_per_second_at_250_C": 17.0, "log10_rate_constant_per_second": {"r²SCAN+rVV10": [6.9, 8.8, 10.1], "rev-vdW-DF2": [9.0, 10.6, 11.6], "optB88-vdW": [6.2, 8.3, 9.6], "HSE06-D3(BJ)": [5.7, 7.9, 9.3], "ωB97M-V": [5.9, 8.0, 9.4], "spread": [3.3, 2.7, 2.3]}}}, "fastest_reaction_by_r²SCAN+rVV10_at_250_C": {"equation": "O–H* + hexyne → O–(hexyne·H)*", "doubts": ["Some of these results are doubtful; see the notes after them."], "sort": "addition of the face's O–H across its C≡C bond", "lengths_at_its_top_Å": {"O–H, parting": 0.99, "O–H, forming": 1.73, "O–C, forming": 2.08}, "bader_charge_of_the_gas's_atoms_at_its_end_e": 0.55, "reaction_energy_eV": {"r²SCAN+rVV10": -1.93, "rev-vdW-DF2": -1.78, "optB88-vdW": -1.92, "HSE06-D3(BJ)": -2.05, "ωB97M-V": -1.83, "spread": "0.27 eV (14%)"}, "vibrations": "calculated", "log10_prefactor_per_second_at_250_C": 10.8, "notes_on_the_results": {"doubts": ["Its top is that of an earlier step, on the one way that DFT traced back from its path's start, and another way might be lower."]}}}}, "inhibitor_layers": {"Cu(111)": {"form": "a layer of C₆H₉ from hexyne, held by C–Cu bonds (hexyne → C₆H₉* + ½ H₂)", "molecules_in_the_cell": 4, "molecules_per_nm2": 2.7, "height_Å": 4.5, "bonds_to_the_face": {"C–Cu": {"for_each_molecule": 7.0, "mean_Å": 2.12}}, "share_of_the_face_hidden_from_above": 0.88, "widest_opening_from_above_Å": 2.2, "widest_opening_with_one_missing_Å": 3.4, "energy_of_adding_the_first_eV": {"r²SCAN+rVV10": -0.95, "rev-vdW-DF2": -0.55, "optB88-vdW": -0.5, "spread": "0.45 eV (47%)"}, "loss_by_H₂O": {"equation": "C₆H₉* + H₂O → hexyne + OH*", "doubts": ["Some of these results are doubtful; see the notes after them."], "reaction_energy_with_the_by_product_in_the_gas_eV": {"r²SCAN+rVV10": 0.67, "rev-vdW-DF2": 0.56, "optB88-vdW": 0.51, "spread": "0.16 eV (24%)"}, "vibrations": "calculated", "log10_rate_per_molecule_per_second": {"r²SCAN+rVV10": [-1.1, -0.1, 0.2], "rev-vdW-DF2": [-1.7, -1.1, -0.7], "optB88-vdW": [-1.3, -0.7, -0.4], "spread": [0.6, 1.0, 0.9]}, "notes_on_the_results": {"doubts": ["A stretch of its way has no located saddle, and a higher one may lie there.", "The layer is crowded, in that its weakest molecule gains 0.4 eV less than a lone one in r²SCAN+rVV10. Any one molecule's loss can relieve that, so a fast loss may only thin the layer."]}}}, "HfO₂": {"no_layer": "No layer was built, since by r²SCAN+rVV10 the whole molecule leaves within a second even at 100 °C, and no reaction that was found would leave a lasting product within an hour at 1 kPa and up to 400 °C."}}, "precursor_on_a_full_layer": {"Cu(111)": {"note": "These take the layer as given, though r²SCAN+rVV10 doesn't show it to stay at 150 °C.", "cell": "1.48 nm², with 168 atoms in the slab and its layer, 2×2 k-points and a cutoff of 510 eV", "not_searched": ["No attack on the inhibitor was searched, since none of the usual sorts suits it and this precursor.", "The clean face's reaction HfCp₂Me₂ → C₁₂H₁₅Hf* + H*, by C–H scission wasn't searched here.", "The clean face's reaction HfCp₂Me₂ → Hf(C₅H₅)Me₂* + C₅H₅* wasn't searched here."], "whole_molecule": {"shortest_distances_Å": {"its Hf to an inhibitor's H": 3.36}, "height_of_its_Hf_above_the_undisturbed_layer's_highest_heavy_atom_Å": 2.9, "bader_charge_of_the_bound_molecule_e": 0.01, "binding_energy_eV": {"r²SCAN+rVV10": -0.58, "rev-vdW-DF2": -0.5, "optB88-vdW": -0.74, "spread": "0.24 eV (41%)"}, "vibrations": "estimated", "desorption": {"log10_rate_constant_per_second": {"r²SCAN+rVV10": [12.2, "at once", "at once"], "rev-vdW-DF2": ["at once", "at once", "at once"], "optB88-vdW": [10.3, 11.7, 12.7]}}}, "other_reactions": [{"equation": "HfCp₂Me₂ → HfC₁₁H₁₃* + CH₃*", "doubts": ["Its way in between the inhibitors wasn't followed all the way from the gas, and may have a higher point.", "Some of these results are doubtful; see the notes after them."], "r²SCAN+rVV10": {"reaction_energy_eV": 2.74}, "notes_on_the_results": {"doubts": ["At 250 °C its product mostly falls back.", "Its saddle wasn't followed down to the reactants and the products.", "The search drew one of the face's own Cu atoms 3.9 Å up, and the energies include that. No barrier to that was calculated.", "The search drew one of the face's own Cu atoms 3.4 Å up in the products, and the energies include that. No barrier to that was calculated."]}}]}}, "precursor_on_a_layer_with_one_molecule_missing": {"Cu(111)": "Its search failed, or found no lasting reaction though the full layer's did, so no value is given."}, "comparison": {"about": "These are calculated steps on ideal slabs, and no forecast of whether or where a film grows, even where the methods agree. A rule that we built on such steps called 22 of 50 published cases of selective deposition rightly (44%), where always saying “no selectivity” gets 25. What follows comes from the same states as the rates above. The precursor's uptake is how often an empty site gains it for at least a second. Where the bound molecule stays that long, every collision is assumed to count, less any that a calculated saddle before that state turns back. Otherwise it's the collisions times the chance of its likeliest reaction that leaves its central atom there. It has a range where a product can fall back or carry that atom off, or where the whole molecule, if it ignored its neighbours, would fill most sites but leaves within a second, as the further step that uses that state up takes a second or no time. Where r²SCAN+rVV10 has a by-product leave within that second, its calculated exit is the further step, and gives no range. By our own criterion the inhibitor stays where a lone molecule takes the layer's form within 100 s at 100 Pa, and then can't return to the gas within a second. A form that loses an H to a metal, or an acidic one to a bare metallic nitride's N or a metal's adsorbed O (whose hop to the metal is assumed), stays instead unless it's over 0.2 eV uphill in free energy, with that H adsorbed or gone as H₂ at 0.1 Pa, and always where we lack the H's energy. The layer is then taken to be complete, unless heat removes one of its molecules, or takes one over the top of a scission on a metal (other than a β hydrogen's), within a second, which may only thin it, and the precursor then has no rate. Nor has it where a form that wouldn't last crosses such a top, or loses one of two fragments other than H, sooner than it returns to the gas. Otherwise, where no form stays the surface is taken to be clean, though a few molecules may still break there, and where only another form does, whose layer wasn't calculated, the precursor has no rate. A layer is full by our own cut-off on what a further molecule gains, and a missing molecule's site is as it was before the inhibitor came. Further bonds, cross-links and reactions of a molecule's leftover ligands are left out, and only a few sorts of loss were searched. A form that has given off a by-product is assumed not to return, though on a hydroxylated oxide it might, by taking a neighbouring OH's proton.", "the_inhibitor's_fate": {"Cu(111)": {"note": "These leave out its decomposition, which has no calculated rate.", "r²SCAN+rVV10": ["stays in another form", "stays unless it decomposes", "stays unless it decomposes"], "rev-vdW-DF2": ["stays but may not fill its layer", "stays but may not fill its layer", "stays only if its by-product can't return"], "optB88-vdW": ["stays but may not fill its layer", "stays only if its by-product can't return", "stays only if its by-product can't return"]}, "HfO₂": {"r²SCAN+rVV10": ["reacts too slowly to stay", "reacts too slowly to stay", "reacts too slowly to stay"], "rev-vdW-DF2": ["reacts too slowly to stay", "reacts too slowly to stay", "reacts too slowly to stay"], "optB88-vdW": ["reacts too slowly to stay", "reacts too slowly to stay", "reacts too slowly to stay"], "HSE06-D3(BJ)": ["reacts too slowly to stay", "reacts too slowly to stay", "reacts too slowly to stay"], "ωB97M-V": ["reacts too slowly to stay", "reacts too slowly to stay", "reacts too slowly to stay"]}}, "log10_of_the_precursor's_uptake_on_Cu(111)_over_that_on_HfO₂": {"without the inhibitor": {"r²SCAN+rVV10": ["-4.5 to -0.5", "-3.2 to -0.3", "-2.4 to -0.1"], "rev-vdW-DF2": ["-6.7 to -3.0", "-5.1 to -2.3", "-3.9 to -1.8"], "optB88-vdW": ["-9.4 to -4.0", "-6.0 to -3.1", "-4.7 to -2.5"], "spread": [4.9, 2.8, 2.4]}}, "at_250_C": {"the inhibitor": "By r²SCAN+rVV10, on Cu(111) the inhibitor stays unless it decomposes, and on HfO₂ it reacts too slowly to stay. On Cu(111) the layer's form lasts only if the H that it loses is carried off. On Cu(111) H₂O removes a better-held molecule of the layer in very roughly 10^0 s (C₆H₉* + H₂O → hexyne + OH*, +0.7 eV), which may only thin it, as it's crowded. What that leaves can differ from the calculated gap. On Cu(111) no rate is given for the layer's loss by heat.", "without the inhibitor": "By r²SCAN+rVV10, on Cu(111) the precursor is taken up by reacting (HfCp₂Me₂ → C₁₂H₁₅Hf* + H*, by C–H scission), at about 10^-2 s⁻¹, or at very roughly 10^1 s⁻¹ if the product of another path (HfCp₂Me₂ → Hf(C₅H₅)₂Me* + Me*), which can fall back, is used up at once. On Cu(111) that holds only if the H that it loses doesn't return, which is unlikely unless it reacts further, as the step is uphill in free energy even with that H gone as H₂. On HfO₂ the precursor is taken up by reacting (O–H* + HfCp₂Me₂ → O–Hf(C₅H₅)₂Me* + CH₄), at about 10^1 s⁻¹. Its calculated uptake is left undecided between the two by r²SCAN+rVV10, but at least tenfold faster on HfO₂ by rev-vdW-DF2 and optB88-vdW."}}, "run_times": {"about": "Measured hours of all the calculations that this pair draws on, most of which other records share. A card is a GPU.", "programs": ["dft", "dft", "PET-MAD-S 1.6.0", "dft-python", "simple-dftd3 1.7"], "r²SCAN+rVV10": {"core_hours": 2188.91, "card_hours": 0.21}, "rev-vdW-DF2": {"core_hours": 170.34}, "optB88-vdW": {"core_hours": 190.97}, "HSE06-D3(BJ)": {"core_hours": 4.74, "card_hours": 0.12}, "ωB97M-V": {"core_hours": 13.42, "card_hours": 0.28}, "searches, and other runs": {"core_hours": 636.42, "card_hours": 0.28}}}